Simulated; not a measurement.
{"formula": "BaRuRhP2", "space_group": "I-4m2", "property": "plasma frequency and Fermi velocity", "method": {"name": "r²SCAN", "program": "The DFT code and BoltzTraP2 26.3.1", "known_error": "In our tests on 28 metals, its plasma frequencies missed the measured ones by 13% in the median and were mostly too high, most of all in the magnets Fe and FeSn, at 1.7 and 2.6 times the measured."}, "notes": ["BoltzTraP2 interpolated the bands from 210 irreducible k-points. The sums over the Fermi surface are at 300 K, without spin–orbit coupling. The plasma frequency is Drude's, unscreened. All electrons are taken to have one mean free path λ, which isn't calculated. Correlations that make electrons heavier are left out."], "structure": {"cell": {"a": 3.978, "c": 12.602}, "sites": [["Ba", "2a", 0, 0, 0], ["Ru", "2c", 0, 0.5, 0.25], ["Rh", "2d", 0, 0.5, 0.75], ["P", "4e", 0, 0, 0.3456]], "relaxed_in": "r²SCAN", "starting_structure": "a calculated one from the Open Quantum Materials Database"}, "values": {"plasma_frequency_eV": 3.5, "rms_fermi_velocity_1e5_m_per_s": 5.45, "resistivity_times_mean_free_path_1e-16_ohm_m2": 23.4, "lowest_plasma_frequency_eV": 2.17, "highest_plasma_frequency_eV": 4.0, "resistivity_times_mean_free_path_along_best_axis_1e-16_ohm_m2": 17.9, "resistivity_times_mean_free_path_along_worst_axis_1e-16_ohm_m2": 60.8}, "ground_state": {"method": "r²SCAN", "program": "dft", "energy_above_hull_meV_per_atom": 0, "magnetic_order": "none"}, "notes_on_the_results": {"notes": ["The plasma frequency is 4.00 eV in the ab plane and 2.17 along c, with a root mean square of 3.50. On their own k-mesh, these sums have 0.31 states per eV and atom at the Fermi level.", "The resistivity times λ is 17.9 × 10⁻¹⁶ Ω m² in the ab plane and 60.8 along c, with a harmonic mean of 23.4."]}, "run_times": {"this_property": ["r²SCAN single point with band energies, 3 runs (5 atoms, 512 k-points): from 16 s (bands at 87 k-points) to 37 s (bands at 320 k-points) on 4 vCPUs (AMD EPYC), summing to 76 s.", "BoltzTraP2, band interpolation and Boltzmann transport, 2 runs (5 atoms, 4 bands): 4 s (87 irreducible k-points) and 5 s (210 irreducible k-points) on 4 vCPUs (AMD EPYC).", "Together these used 5.7 vCPU-minutes."]}}